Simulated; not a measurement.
{"formula": "Ca2GeI6", "space_group": "P-31m", "property": "band gap", "method": {"name": "HSE06, without phonons or spin–orbit coupling, but for the values that name the coupling", "program": "dft", "known_error": "In our tests on 31 oxides and halides of Zn, Cd, Ga, In, Ge, Sn or Sb, HSE06's gap was nearly always narrower than the measured one, by 0.55 eV on average."}, "notes": ["The change that spin–orbit coupling makes to the gap is from HSE06 made self-consistent with it."], "values": {"band_gap_eV": 3.75, "gap_type": "direct", "valence_top_at": "A", "conduction_bottom_at": "A", "least_direct_gap_eV": 3.75, "band_gap_with_spin_orbit_eV": 3.62, "least_direct_gap_with_spin_orbit_eV": 3.62}, "structure": {"cell": {"a": 7.613, "c": 6.947}, "sites": [["Ca", "2c", "1/3", "2/3", 0], ["Ge", "1a", 0, 0, 0], ["I", "6k", 0.3231, 0, 0.2526]], "relaxed_in": "r²SCAN+rVV10", "starting_structure": "a calculated one from the Alexandria database"}, "ground_state": {"method": "r²SCAN+rVV10", "program": "dft", "energy_above_hull_meV_per_atom": 4, "band_gap_eV": 3.28, "band_gap_with_spin_orbit_eV": 3.16, "magnetic_order": "none"}, "run_times": {"this_property": ["HSE06 single point with band energies, 2 runs (9 atoms): 10 s (12 k-points, bands at 1 k-point) and 22 s (3×3×3 k-mesh, bands at 4 k-points) on 16 vCPUs (AMD EPYC).", "HSE06+SOC single point with band energies (9 atoms, 12 k-points, bands at 1 k-point): 57 s on 16 vCPUs (AMD EPYC).", "Together these used 24 vCPU-minutes."]}}